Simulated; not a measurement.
{"material": "Mo₂S₃ on 3C-SiC(001)", "family": "contacts to silicon carbide", "design": {"semiconductor": "3C-SiC", "face": "(001)", "contact": "Mo2S3"}, "name": "Mo₂S₃ on 3C-SiC(001)", "semiconductor": "3C-SiC", "semiconductor_face": "(001)", "contact": "Mo2S3", "contact_structure": "relaxed from COD 1527605", "contact_space_group": "P2_1/m", "spin": "none, so any magnetic order is left out", "terminating_element": null, "segregated_element": null, "method": "Periodic cells of alternating semiconductor and contact, each with two interfaces and its own orientation of the contact, which takes the strain. The learned potential PET-MAD chose each cell's endings and arrangement. Our DFT code then relaxed all but the semiconductor's middle in r²SCAN (PAW, 480 eV). A barrier joins r²SCAN's Fermi level to the bulk's HSE06 band edges through the electrostatic potential in that middle, with spin–orbit coupling in the valence edge. It and the interface energy are means of the cell's two interfaces. The interface energy is against the bulk semiconductor and the strained contact, whose strain energy is the learned potential's, at the chemical potentials given, which are in the middle of any range that is left free, and against the pure element for any added atoms. That with no reservoir has each cell at the potentials that favour it least, of those that the two crystals allow. A relaxation has settled once its forces are under 0.12 eV/Å and the next step promises under 0.03 eV, or once they are under 0.35 eV/Å and two steps have gained under 0.03 eV.", "check_against_measurements": {"summary": "This method failed its comparison with measurements on such contacts. Against 8 published barriers of cleanly laid or reacted contacts on bare 6H-SiC, it was 0.39 eV off (root mean square), and 0.18 eV too high on average. Seven more, on oxygen-covered 3C-SiC, were 0.71 eV too low. Over all 15, the difference between two contacts was 0.51 eV off, which is worse than the 0.41 eV of predicting none, and had the right sign in only 12 of 23 pairs that differ by 0.2 eV or more. Most compounds, and interface energies, are unchecked. The calculated gaps are 0.11 to 0.14 eV under the measured ones in Hara's thesis (Kyoto University). So these values are this method's, and aren't known to be a real contact's.", "properties": {}}, "notes": ["every interface is clean and at 0 K; the search lets the outer 3 to 4 Å of each crystal mix, which for a reactive metal can take up most or all of the contact, as that may be only 11 Å thick", "the search is short and can miss the lowest arrangement, and the barriers have no image lowering or band bending", "the k-mesh is shifted to leave out the zone's centre, so states at a band's very edge aren't sampled; a negative barrier means that the Fermi level lies in the band, and its size is rough", "VASP supplied the band edges' small steps from the k-mesh to the true extrema, and the spin–orbit shift"], "caution": "Some of these results are doubtful; see the notes after them.", "electron_barrier_eV": -0.08, "hole_barrier_eV": 2.3, "hse06_band_gap_eV": 2.22, "interface_energy_J_per_m2": 0.86, "interface_energy_with_no_reservoir_J_per_m2": 2.05, "values_are": "means over the cells", "cells_without_a_result": 0, "barrier_standard_error_eV": 0.23, "barrier_standard_error_is": "from the difference between a cell's two interfaces", "chemical_potentials_against_the_elements_eV": {"Si": -0.36, "C": -0.36, "Mo": -1.02, "S": -0.68}, "cells": [{"contact_face": "(001)", "contact_strains_percent": [0.3, -4.1], "area_angstrom2": 37.9, "formula": "C40Mo12S25Si44", "electron_barrier_eV": -0.19, "hole_barrier_eV": 2.41, "interface_energy_J_per_m2": 0.95, "rough_electron_barriers_at_the_semiconductors_upper_and_lower_faces_from_the_field_in_its_middle_eV": [-0.59, 0.22], "k_mesh": [4, 4, 1], "largest_force_eV_per_angstrom": 0.083, "relaxation_settled": true, "thickest_mixed_layer_angstrom": 0.0, "contact_atoms": 37, "contact_atoms_over_3.6_angstrom_from_the_semiconductors": 30, "structure_from_the_learned_potential": {"lattice_angstrom": [[6.157, 0.0, 0.0], [0.0, 6.157, 0.0], [-0.667, -3.146, 42.654]], "species": ["S", "S", "S", "S", "Mo", "Mo", "S", "S", "S", "S", "S", "Si", "Si", "Si", "Si", "C", "C", "C", "C", "Si", "Si", "Si", "Si", "C", "C", "C", "C", "Si", "Si", "Si", "Si", "C", "C", "C", "C", "Si", "Si", "Si", "Si", "C", "C", "C", "C", "Si", "Si", "Si", "Si", "C", "C", "C", "C", "Si", "Si", "Si", "Si", "C", "C", "C", "C", "Si", "Si", "Si", "Si", "C", "C", "C", "C", "Si", "Si", "Si", "Si", "C", "C", "C", "C", "Si", "Si", "Si", "Si", "C", "C", "C", "C", "Si", "Si", "Si", "Si", "C", "C", "C", "C", "Si", "Si", "Si", "Si", "S", "S", "S", "S", "Mo", "Mo", "S", "S", "S", "S", "Mo", "Mo", "S", "S", "S", "S", "Mo", "Mo", "Mo", "Mo", "S", "S", "S", "S", "Mo", "Mo"], "cartesian_positions_angstrom": [[3.435, 6.177, -18.123], [3.43, 3.101, -18.112], [0.589, 4.64, -17.808], [0.634, 1.554, -17.622], [4.673, 1.558, -16.797], [4.701, 4.64, -16.839], [4.693, 3.115, -15.062], [4.694, 6.164, -15.06], [3.077, 1.547, -11.792], [6.159, 1.545, -11.762], [6.159, 4.625, -11.701], [4.377, 4.623, -10.344], [1.779, 4.624, -10.341], [4.608, 1.545, -10.342], [1.55, 1.546, -10.339], [4.596, 0.01, -9.266], [1.558, 0.011, -9.263], [4.597, 3.079, -9.266], [1.559, 3.08, -9.263], [6.156, 6.152, -8.19], [6.157, 3.094, -8.19], [3.078, 0.02, -8.141], [3.078, 3.069, -8.141], [6.156, 1.544, -7.106], [-0.002, 4.622, -7.097], [3.078, 4.623, -7.08], [3.078, 1.544, -7.059], [1.536, 4.621, -5.988], [4.62, 4.621, -5.988], [1.531, 1.542, -5.986], [4.626, 1.542, -5.986], [1.536, 0.002, -4.904], [1.536, 3.082, -4.904], [4.621, 0.002, -4.904], [4.621, 3.082, -4.904], [3.079, 3.079, -3.81], [3.079, 0.0, -3.81], [6.157, 3.079, -3.81], [6.157, 0.0, -3.81], [3.079, 4.618, -2.721], [3.079, 1.539, -2.721], [6.157, 4.618, -2.721], [6.157, 1.539, -2.721], [4.618, 1.539, -1.633], [4.618, 4.618, -1.633], [1.539, 1.539, -1.633], [1.539, 4.618, -1.633], [4.618, 3.079, -0.544], [4.618, 0.0, -0.544], [1.539, 3.079, -0.544], [1.539, 0.0, -0.544], [0.0, 0.0, 0.544], [0.0, 3.079, 0.544], [3.079, 0.0, 0.544], [3.079, 3.079, 0.544], [0.0, 1.539, 1.633], [0.0, 4.618, 1.633], [3.079, 1.539, 1.633], [3.079, 4.618, 1.633], [1.539, 4.618, 2.721], [1.539, 1.539, 2.721], [4.618, 4.618, 2.721], [4.618, 1.539, 2.721], [1.539, 0.0, 3.81], [1.539, 3.079, 3.81], [4.618, 0.0, 3.81], [4.618, 3.079, 3.81], [3.078, 3.076, 4.894], [3.077, -0.002, 4.892], [6.158, 3.076, 4.892], [6.159, -0.002, 4.89], [0.002, 4.617, 5.988], [0.002, 1.535, 5.99], [3.076, 4.618, 5.994], [3.077, 1.535, 5.996], [4.622, 4.621, 7.061], [4.622, 1.527, 7.064], [1.536, 4.616, 7.07], [1.536, 1.532, 7.073], [4.624, 3.076, 8.146], [1.534, 3.076, 8.18], [4.624, 6.15, 8.182], [1.535, 6.15, 8.185], [3.102, 3.076, 9.217], [6.135, 3.077, 9.24], [3.075, 6.147, 9.25], [0.006, 6.147, 9.273], [3.097, 1.529, 10.328], [3.091, 4.614, 10.341], [6.146, 1.531, 10.364], [6.146, 4.614, 10.388], [1.563, 1.914, 11.327], [1.566, 4.228, 11.366], [4.602, 1.526, 11.403], [4.593, 4.611, 11.421], [4.606, 3.057, 12.87], [4.612, -0.001, 12.877], [1.414, 1.496, 13.402], [1.505, 4.606, 13.462], [2.749, 0.099, 14.822], [2.706, 2.926, 14.872], [4.144, 4.59, 15.842], [4.219, 1.514, 16.017], [0.784, 6.132, 16.041], [0.843, 3.03, 16.177], [2.237, 4.68, 17.147], [2.222, 1.4, 17.2], [0.067, 4.593, 18.678], [0.024, 1.478, 18.786], [3.068, 3.042, 19.021], [3.128, 6.101, 19.004], [5.46, 3.127, 20.332], [5.442, 6.019, 20.358], [1.646, 4.642, 20.458], [1.623, 1.427, 20.501], [3.959, 4.573, 21.755], [4.039, 1.493, 21.747], [0.879, 3.055, 22.066], [0.846, 6.086, 22.134], [4.908, 3.155, 23.572], [4.906, 5.985, 23.58]]}, "structure_relaxed_in_r2scan": {"lattice_angstrom": [[6.157, 0.0, 0.0], [0.0, 6.157, 0.0], [-0.525, -3.143, 42.536]], "species": ["S", "S", "S", "S", "Mo", "Mo", "S", "S", "S", "S", "S", "Si", "Si", "Si", "Si", "C", "C", "C", "C", "Si", "Si", "Si", "Si", "C", "C", "C", "C", "Si", "Si", "Si", "Si", "C", "C", "C", "C", "Si", "Si", "Si", "Si", "C", "C", "C", "C", "Si", "Si", "Si", "Si", "C", "C", "C", "C", "Si", "Si", "Si", "Si", "C", "C", "C", "C", "Si", "Si", "Si", "Si", "C", "C", "C", "C", "Si", "Si", "Si", "Si", "C", "C", "C", "C", "Si", "Si", "Si", "Si", "C", "C", "C", "C", "Si", "Si", "Si", "Si", "C", "C", "C", "C", "Si", "Si", "Si", "Si", "S", "S", "S", "S", "Mo", "Mo", "S", "S", "S", "S", "Mo", "Mo", "S", "S", "S", "S", "Mo", "Mo", "Mo", "Mo", "S", "S", "S", "S", "Mo", "Mo"], "cartesian_positions_angstrom": [[3.298, 6.161, -18.042], [3.289, 3.097, -18.022], [0.532, 4.633, -17.694], [0.551, 1.547, -17.552], [4.556, 1.546, -16.796], [4.593, 4.634, -16.818], [4.646, 3.097, -15.007], [4.648, 6.158, -14.999], [3.078, 1.542, -11.799], [6.16, 1.54, -11.768], [6.164, 4.624, -11.755], [4.452, 4.62, -10.367], [1.709, 4.62, -10.366], [4.623, 1.541, -10.361], [1.537, 1.541, -10.358], [4.606, 0.008, -9.265], [1.554, 0.007, -9.264], [4.606, 3.075, -9.265], [1.555, 3.076, -9.264], [6.158, 6.152, -8.193], [6.159, 3.086, -8.193], [3.08, 0.017, -8.162], [3.08, 3.065, -8.162], [6.157, 1.541, -7.087], [-0.001, 4.619, -7.088], [3.08, 4.62, -7.084], [3.08, 1.541, -7.06], [1.54, 4.619, -5.997], [4.618, 4.619, -5.996], [1.534, 1.54, -5.991], [4.624, 1.54, -5.99], [1.537, -0.001, -4.896], [1.537, 3.081, -4.896], [4.62, -0.0, -4.896], [4.62, 3.081, -4.896], [3.079, 3.079, -3.81], [3.079, 0.0, -3.81], [6.157, 3.079, -3.81], [6.157, 0.0, -3.81], [3.079, 4.618, -2.721], [3.079, 1.539, -2.721], [6.157, 4.618, -2.721], [6.157, 1.539, -2.721], [4.618, 1.539, -1.633], [4.618, 4.618, -1.633], [1.539, 1.539, -1.633], [1.539, 4.618, -1.633], [4.618, 3.079, -0.544], [4.618, 0.0, -0.544], [1.539, 3.079, -0.544], [1.539, 0.0, -0.544], [0.0, 0.0, 0.544], [0.0, 3.079, 0.544], [3.079, 0.0, 0.544], [3.079, 3.079, 0.544], [0.0, 1.539, 1.633], [0.0, 4.618, 1.633], [3.079, 1.539, 1.633], [3.079, 4.618, 1.633], [1.539, 4.618, 2.721], [1.539, 1.539, 2.721], [4.618, 4.618, 2.721], [4.618, 1.539, 2.721], [1.539, 0.0, 3.81], [1.539, 3.079, 3.81], [4.618, 0.0, 3.81], [4.618, 3.079, 3.81], [3.077, 3.077, 4.9], [3.076, 0.0, 4.898], [6.158, 3.077, 4.897], [6.159, 0.0, 4.895], [0.003, 4.619, 5.988], [0.003, 1.537, 5.992], [3.076, 4.619, 5.994], [3.076, 1.537, 5.999], [4.622, 4.626, 7.07], [4.622, 1.531, 7.076], [1.536, 4.619, 7.084], [1.535, 1.536, 7.09], [4.625, 3.082, 8.146], [1.535, 3.081, 8.189], [4.624, 6.153, 8.179], [1.534, 6.153, 8.191], [3.105, 3.08, 9.237], [6.132, 3.082, 9.262], [3.079, 6.152, 9.266], [-0.0, 6.153, 9.291], [3.107, 1.533, 10.332], [3.099, 4.619, 10.346], [6.14, 1.536, 10.369], [6.138, 4.622, 10.395], [1.564, 1.905, 11.342], [1.564, 4.248, 11.386], [4.605, 1.531, 11.427], [4.592, 4.62, 11.449], [4.604, 3.062, 12.89], [4.621, 0.008, 12.899], [1.387, 1.501, 13.405], [1.481, 4.605, 13.458], [2.706, 0.131, 14.849], [2.661, 2.905, 14.902], [4.102, 4.599, 15.844], [4.168, 1.507, 16.086], [0.733, 6.138, 16.018], [0.776, 3.032, 16.19], [2.179, 4.699, 17.16], [2.14, 1.384, 17.227], [0.039, 4.598, 18.682], [-0.03, 1.467, 18.803], [3.011, 3.041, 19.067], [3.111, 6.089, 19.046], [5.438, 3.138, 20.354], [5.411, 5.988, 20.379], [1.633, 4.687, 20.454], [1.612, 1.373, 20.482], [3.943, 4.564, 21.777], [4.042, 1.482, 21.755], [0.908, 3.047, 22.032], [0.83, 6.078, 22.142], [4.961, 3.12, 23.562], [4.954, 6.01, 23.566]]}}, {"contact_face": "(10-1)", "contact_strains_percent": [-2.5, -4.1], "area_angstrom2": 56.9, "formula": "C60Mo18S35Si66", "electron_barrier_eV": 0.02, "hole_barrier_eV": 2.2, "interface_energy_J_per_m2": 0.77, "rough_electron_barriers_at_the_semiconductors_upper_and_lower_faces_from_the_field_in_its_middle_eV": [-0.19, 0.23], "k_mesh": [4, 4, 1], "largest_force_eV_per_angstrom": 0.199, "relaxation_settled": true, "thickest_mixed_layer_angstrom": 0.0, "contact_atoms": 53, "contact_atoms_over_3.6_angstrom_from_the_semiconductors": 40, "structure_from_the_learned_potential": {"lattice_angstrom": [[6.157, 0.0, 0.0], [0.0, 9.236, 0.0], [1.133, 2.478, 40.938]], "species": ["S", "S", "S", "S", "S", "S", "Mo", "S", "S", "Mo", "S", "S", "Si", "Si", "Si", "Si", "Si", "Si", "C", "C", "C", "C", "C", "C", "Si", "Si", "Si", "Si", "Si", "Si", "C", "C", "C", "C", "C", "C", "Si", "Si", "Si", "Si", "Si", "Si", "C", "C", "C", "C", "C", "C", "Si", "Si", "Si", "Si", "Si", "Si", "C", "C", "C", "C", "C", "C", "Si", "Si", "Si", "Si", "Si", "Si", "C", "C", "C", "C", "C", "C", "Si", "Si", "Si", "Si", "Si", "Si", "C", "C", "C", "C", "C", "C", "Si", "Si", "Si", "Si", "Si", "Si", "C", "C", "C", "C", "C", "C", "Si", "Si", "Si", "Si", "Si", "Si", "C", "C", "C", "C", "C", "C", "Si", "Si", "Si", "Si", "Si", "Si", "C", "C", "C", "C", "C", "C", "Si", "Si", "Si", "Si", "Si", "Si", "C", "C", "C", "C", "C", "C", "Si", "Si", "Si", "Si", "Si", "Si", "S", "S", "S", "S", "S", "S", "S", "S", "S", "S", "S", "Mo", "Mo", "Mo", "Mo", "Mo", "Mo", "Mo", "Mo", "S", "S", "S", "S", "S", "S", "S", "S", "S", "S", "S", "S", "Mo", "Mo", "Mo", "Mo", "Mo", "Mo", "Mo", "Mo", "S", "S"], "cartesian_positions_angstrom": [[4.613, 0.163, -15.674], [1.529, 0.12, -15.609], [3.09, 6.53, -15.564], [-0.015, 6.475, -15.636], [1.555, 4.246, -13.728], [4.592, 4.235, -13.721], [-0.008, 5.353, -12.341], [1.56, 7.236, -12.317], [4.591, 7.237, -12.318], [3.078, 5.342, -12.291], [3.079, 1.466, -11.805], [0.001, 1.411, -11.804], [4.639, 4.684, -10.396], [1.518, 4.686, -10.398], [4.617, 1.528, -10.372], [1.542, 1.529, -10.371], [1.152, 7.659, -10.217], [5.001, 7.659, -10.216], [4.622, 3.093, -9.328], [1.532, 3.094, -9.327], [1.546, 0.008, -9.276], [4.61, 0.008, -9.276], [1.535, 6.146, -9.195], [4.622, 6.146, -9.194], [3.078, 3.097, -8.21], [6.156, 3.093, -8.202], [3.078, 9.224, -8.184], [6.156, 0.019, -8.154], [3.078, 6.166, -8.152], [6.157, 6.134, -8.111], [3.077, 1.55, -7.116], [-0.001, 1.562, -7.097], [3.078, 4.609, -7.087], [3.077, 7.707, -7.075], [-0.001, 7.708, -7.071], [-0.001, 4.592, -7.064], [1.543, 1.548, -5.999], [4.613, 1.547, -5.999], [4.612, 4.607, -5.985], [1.544, 4.608, -5.985], [4.615, 7.704, -5.982], [1.541, 7.704, -5.982], [1.542, 3.075, -4.9], [1.54, 6.156, -4.905], [1.54, 0.009, -4.904], [4.615, 3.075, -4.9], [4.617, 6.156, -4.905], [4.617, 0.009, -4.904], [3.079, 0.0, -3.81], [3.079, 3.079, -3.81], [3.079, 6.157, -3.81], [6.157, 0.0, -3.81], [6.157, 3.079, -3.81], [6.157, 6.157, -3.81], [3.079, 1.539, -2.721], [3.079, 4.618, -2.721], [3.079, 7.696, -2.721], [6.157, 1.539, -2.721], [6.157, 4.618, -2.721], [6.157, 7.696, -2.721], [4.618, 7.696, -1.633], [4.618, 1.539, -1.633], [4.618, 4.618, -1.633], [1.539, 7.696, -1.633], [1.539, 1.539, -1.633], [1.539, 4.618, -1.633], [4.618, 0.0, -0.544], [4.618, 3.079, -0.544], [4.618, 6.157, -0.544], [1.539, 0.0, -0.544], [1.539, 3.079, -0.544], [1.539, 6.157, -0.544], [0.0, 6.157, 0.544], [0.0, 0.0, 0.544], [0.0, 3.079, 0.544], [3.079, 6.157, 0.544], [3.079, 0.0, 0.544], [3.079, 3.079, 0.544], [0.0, 7.696, 1.633], [0.0, 1.539, 1.633], [0.0, 4.618, 1.633], [3.079, 7.696, 1.633], [3.079, 1.539, 1.633], [3.079, 4.618, 1.633], [1.539, 4.618, 2.721], [1.539, 7.696, 2.721], [1.539, 1.539, 2.721], [4.618, 4.618, 2.721], [4.618, 7.696, 2.721], [4.618, 1.539, 2.721], [1.539, 6.157, 3.81], [1.539, 0.0, 3.81], [1.539, 3.079, 3.81], [4.618, 6.157, 3.81], [4.618, 0.0, 3.81], [4.618, 3.079, 3.81], [3.078, 3.08, 4.896], [3.079, 6.152, 4.896], [3.079, -0.002, 4.897], [6.158, 3.08, 4.896], [6.158, 6.152, 4.896], [6.158, -0.002, 4.897], [0.002, 1.542, 5.988], [3.078, 1.543, 5.988], [3.078, 7.689, 5.988], [0.002, 7.689, 5.988], [3.08, 4.616, 5.998], [6.156, 4.616, 5.998], [4.619, 1.546, 7.065], [4.618, 7.682, 7.065], [1.54, 1.54, 7.071], [1.54, 7.688, 7.071], [1.54, 4.614, 7.081], [4.618, 4.614, 7.088], [4.619, 9.232, 8.13], [1.54, 9.231, 8.159], [1.54, 6.153, 8.182], [1.541, 3.074, 8.182], [4.619, 6.152, 8.192], [4.619, 3.076, 8.192], [3.101, 9.229, 9.212], [6.137, 9.23, 9.212], [0.01, 6.156, 9.271], [3.071, 6.157, 9.271], [3.072, 3.068, 9.271], [0.01, 3.069, 9.271], [6.147, 7.715, 10.341], [3.088, 7.715, 10.342], [6.15, 1.509, 10.338], [3.089, 1.508, 10.339], [3.067, 4.613, 10.38], [0.013, 4.613, 10.379], [1.539, 7.977, 11.393], [1.542, 1.24, 11.392], [4.621, 1.525, 11.419], [4.618, 7.697, 11.425], [4.619, 4.613, 11.431], [1.54, 4.611, 11.486], [1.546, 2.889, 12.817], [1.541, 6.332, 12.825], [4.626, 3.073, 12.844], [4.62, 6.149, 12.854], [4.617, 9.232, 12.871], [5.718, 1.643, 16.152], [2.677, 1.696, 16.259], [1.121, 7.964, 16.201], [4.198, 7.89, 16.281], [2.644, 5.052, 16.796], [5.758, 5.166, 16.823], [1.023, 3.35, 17.061], [4.298, 3.382, 17.08], [1.061, 0.416, 17.837], [4.262, 0.403, 17.819], [2.591, 7.38, 17.955], [5.804, 7.382, 17.968], [2.548, 4.414, 19.127], [5.849, 4.453, 19.159], [1.101, 2.571, 19.219], [4.214, 2.708, 19.24], [2.668, 9.125, 19.489], [5.724, 9.09, 19.564], [1.144, 6.316, 19.756], [4.184, 6.226, 19.7], [2.638, 4.301, 21.797], [5.762, 4.376, 21.839], [1.124, 1.408, 22.029], [4.211, 1.448, 21.96], [2.688, 8.0, 22.429], [5.728, 7.885, 22.421], [1.234, 6.201, 22.503], [4.099, 6.158, 22.476], [1.18, 3.14, 23.574], [4.154, 3.144, 23.564], [2.726, 0.887, 23.7], [5.685, 0.894, 23.694], [2.758, 7.16, 24.664], [5.654, 7.126, 24.64], [1.144, 5.408, 24.696], [4.192, 5.32, 24.676]]}, "structure_relaxed_in_r2scan": {"lattice_angstrom": [[6.157, 0.0, 0.0], [0.0, 9.236, 0.0], [1.243, 2.8, 40.614]], "species": ["S", "S", "S", "S", "S", "S", "Mo", "S", "S", "Mo", "S", "S", "Si", "Si", "Si", "Si", "Si", "Si", "C", "C", "C", "C", "C", "C", "Si", "Si", "Si", "Si", "Si", "Si", "C", "C", "C", "C", "C", "C", "Si", "Si", "Si", "Si", "Si", "Si", "C", "C", "C", "C", "C", "C", "Si", "Si", "Si", "Si", "Si", "Si", "C", "C", "C", "C", "C", "C", "Si", "Si", "Si", "Si", "Si", "Si", "C", "C", "C", "C", "C", "C", "Si", "Si", "Si", "Si", "Si", "Si", "C", "C", "C", "C", "C", "C", "Si", "Si", "Si", "Si", "Si", "Si", "C", "C", "C", "C", "C", "C", "Si", "Si", "Si", "Si", "Si", "Si", "C", "C", "C", "C", "C", "C", "Si", "Si", "Si", "Si", "Si", "Si", "C", "C", "C", "C", "C", "C", "Si", "Si", "Si", "Si", "Si", "Si", "C", "C", "C", "C", "C", "C", "Si", "Si", "Si", "Si", "Si", "Si", "S", "S", "S", "S", "S", "S", "S", "S", "S", "S", "S", "Mo", "Mo", "Mo", "Mo", "Mo", "Mo", "Mo", "Mo", "S", "S", "S", "S", "S", "S", "S", "S", "S", "S", "S", "S", "Mo", "Mo", "Mo", "Mo", "Mo", "Mo", "Mo", "Mo", "S", "S"], "cartesian_positions_angstrom": [[4.63, -0.218, -15.465], [1.556, -0.329, -15.37], [3.15, 6.066, -15.272], [0.0, 6.004, -15.37], [1.586, 3.988, -13.549], [4.63, 3.876, -13.444], [0.033, 5.339, -12.428], [1.6, 7.264, -12.261], [4.637, 7.225, -12.347], [3.101, 5.326, -12.376], [3.076, 1.377, -11.794], [0.002, 1.345, -11.792], [4.644, 4.668, -10.434], [1.53, 4.72, -10.415], [4.614, 1.501, -10.367], [1.542, 1.509, -10.362], [1.166, 7.659, -10.197], [5.0, 7.642, -10.218], [4.625, 3.085, -9.351], [1.538, 3.097, -9.35], [1.546, 0.007, -9.251], [4.599, -0.008, -9.264], [1.539, 6.148, -9.178], [4.617, 6.122, -9.208], [3.081, 3.088, -8.227], [6.158, 3.083, -8.222], [3.072, 9.224, -8.173], [6.154, 0.014, -8.152], [3.083, 6.16, -8.152], [6.153, 6.127, -8.118], [3.079, 1.55, -7.107], [-0.002, 1.557, -7.091], [3.082, 4.601, -7.092], [3.081, 7.703, -7.069], [-0.004, 7.701, -7.068], [-0.002, 4.584, -7.07], [1.545, 1.546, -6.0], [4.611, 1.551, -5.999], [4.612, 4.604, -5.99], [1.545, 4.604, -5.994], [4.615, 7.698, -5.983], [1.541, 7.698, -5.986], [1.541, 3.075, -4.898], [1.54, 6.152, -4.904], [1.54, 0.004, -4.902], [4.616, 3.077, -4.895], [4.618, 6.152, -4.901], [4.618, 0.006, -4.903], [3.079, 0.0, -3.81], [3.079, 3.079, -3.81], [3.079, 6.157, -3.81], [6.157, 0.0, -3.81], [6.157, 3.079, -3.81], [6.157, 6.157, -3.81], [3.079, 1.539, -2.721], [3.079, 4.618, -2.721], [3.079, 7.696, -2.721], [6.157, 1.539, -2.721], [6.157, 4.618, -2.721], [6.157, 7.696, -2.721], [4.618, 7.696, -1.633], [4.618, 1.539, -1.633], [4.618, 4.618, -1.633], [1.539, 7.696, -1.633], [1.539, 1.539, -1.633], [1.539, 4.618, -1.633], [4.618, 0.0, -0.544], [4.618, 3.079, -0.544], [4.618, 6.157, -0.544], [1.539, 0.0, -0.544], [1.539, 3.079, -0.544], [1.539, 6.157, -0.544], [0.0, 6.157, 0.544], [0.0, 0.0, 0.544], [0.0, 3.079, 0.544], [3.079, 6.157, 0.544], [3.079, 0.0, 0.544], [3.079, 3.079, 0.544], [0.0, 7.696, 1.633], [0.0, 1.539, 1.633], [0.0, 4.618, 1.633], [3.079, 7.696, 1.633], [3.079, 1.539, 1.633], [3.079, 4.618, 1.633], [1.539, 4.618, 2.721], [1.539, 7.696, 2.721], [1.539, 1.539, 2.721], [4.618, 4.618, 2.721], [4.618, 7.696, 2.721], [4.618, 1.539, 2.721], [1.539, 6.157, 3.81], [1.539, 0.0, 3.81], [1.539, 3.079, 3.81], [4.618, 6.157, 3.81], [4.618, 0.0, 3.81], [4.618, 3.079, 3.81], [3.078, 3.081, 4.9], [3.078, 6.153, 4.9], [3.079, -0.001, 4.901], [6.157, 3.081, 4.9], [6.157, 6.153, 4.9], [6.156, -0.001, 4.901], [0.003, 1.544, 5.99], [3.077, 1.544, 5.989], [3.076, 7.691, 5.99], [0.002, 7.691, 5.99], [3.08, 4.617, 5.999], [6.154, 4.617, 6.0], [4.618, 1.547, 7.072], [4.617, 7.684, 7.072], [1.54, 1.542, 7.081], [1.539, 7.69, 7.081], [1.538, 4.615, 7.088], [4.617, 4.615, 7.096], [4.617, 9.234, 8.133], [1.539, 9.234, 8.165], [1.538, 6.155, 8.184], [1.538, 3.077, 8.184], [4.617, 6.155, 8.191], [4.618, 3.076, 8.192], [3.1, 9.233, 9.225], [6.134, 9.232, 9.225], [0.007, 6.158, 9.281], [3.069, 6.158, 9.281], [3.07, 3.071, 9.28], [0.008, 3.071, 9.283], [6.144, 7.718, 10.342], [3.089, 7.718, 10.341], [6.145, 1.511, 10.344], [3.089, 1.513, 10.343], [3.064, 4.614, 10.385], [0.012, 4.615, 10.387], [1.538, 7.947, 11.41], [1.539, 1.275, 11.412], [4.616, 1.533, 11.436], [4.616, 7.692, 11.435], [4.616, 4.618, 11.452], [1.539, 4.62, 11.509], [1.553, 2.888, 12.852], [1.544, 6.343, 12.853], [4.604, 3.078, 12.858], [4.614, 6.153, 12.86], [4.612, 9.23, 12.882], [5.79, 1.465, 16.045], [2.77, 1.605, 16.164], [1.216, 7.874, 16.138], [4.3, 7.73, 16.239], [2.729, 4.904, 16.649], [5.86, 5.074, 16.757], [1.062, 3.219, 16.946], [4.436, 3.258, 16.978], [1.106, 0.34, 17.744], [4.398, 0.299, 17.718], [2.653, 7.27, 17.914], [5.943, 7.24, 17.904], [2.64, 4.256, 18.986], [5.978, 4.318, 19.055], [1.194, 2.438, 19.131], [4.328, 2.584, 19.162], [2.756, 9.065, 19.373], [5.832, 8.947, 19.476], [1.294, 6.176, 19.672], [4.28, 6.06, 19.615], [2.728, 4.157, 21.715], [5.899, 4.256, 21.782], [1.265, 1.23, 22.002], [4.333, 1.336, 21.91], [2.826, 7.872, 22.337], [5.85, 7.736, 22.32], [1.383, 6.069, 22.448], [4.203, 6.016, 22.384], [1.353, 3.025, 23.462], [4.244, 3.049, 23.478], [2.894, 0.739, 23.664], [5.786, 0.776, 23.664], [2.916, 7.041, 24.574], [5.771, 6.986, 24.557], [1.289, 5.304, 24.678], [4.308, 5.198, 24.61]]}}], "notes_on_the_results": {"notes": ["at electron barriers under 0.02 eV the Fermi level is inside r²SCAN's own conduction band, whose electrons may hold the barrier up", "the search could add or remove atoms at the chemical potentials given, as if from a reservoir, and the interface energy includes what that gained; had the two crystals been their only source, with pure elements left over, the same cells would give 2.05 J/m², or less if those elements reacted in turn"]}, "run_times": ["structure search with the learned potential PET-MAD, 2 runs (121 to 179 atoms): 520 to 1,131 s each on 16 vCPUs (AMD EPYC).", "r²SCAN relaxation in our DFT code, 2 runs (121 to 179 atoms): 143 to 666 s each on 16 vCPUs (Intel Xeon).", "r²SCAN single point in our DFT code (121 atoms): 246 s on 16 vCPUs (Intel Xeon).", "r²SCAN single point in our DFT code (179 atoms): 358 s on 16 vCPUs (Intel Xeon)."]}